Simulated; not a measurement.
{"formula": "InNbO4", "space_group": "P2/c", "property": "the elastic constants, and the bulk, shear and Young's moduli", "method": {"name": "small strains, starting from the crystal as relaxed in AM05", "program": "VASP 6.6.1", "run_in": "AM05", "as_run": ["VASP strained the relaxed crystal, in AM05."], "in_general": "The cell is strained slightly along each independent direction, its atoms are relaxed, and the elastic constants are read from the stresses, in the ground state's own method and magnetic order. The moduli are Hill's means for a dense polycrystal at 0 K. They say how a perfect crystal gives at first, and nothing of when it yields or breaks. Our DFT code, VASP or ABINIT gives the forces and stresses, and our own scripts fit the constants to them. Outside our DFT code they also relax the atoms, and they correct VASP's stress for its cutoff."}, "notes": ["VASP strained the relaxed crystal, in AM05."], "values": {"bulk_modulus_in_GPa": 171, "shear_modulus_in_GPa": 63, "Young's_modulus_in_GPa": 169}, "structure": {"cell": {"a": 4.852, "b": 5.808, "c": 5.147, "beta": 91}, "sites": [["In", "2e", 0, 0.1799, 0.25], ["Nb", "2f", 0.5, 0.676, 0.25], ["O", "4g", 0.2402, 0.1207, 0.5994], ["O", "4g", 0.2863, 0.3971, 0.0628]], "relaxed_in": "AM05", "starting_structure": "a measured one from the Crystallography Open Database"}, "notes_on_the_results": {"notes": ["Elastic constants in GPa (atoms relaxed under strains of about 1%, x along a and y in the plane of a and b): C₁₁ = 250, C₁₂ = 142, C₁₃ = 143, C₂₂ = 235, C₂₃ = 108, C₃₃ = 275, C₄₄ = 66.6, C₅₅ = 86.2, C₆₆ = 53.1, C₁₅ = 1.7, C₂₅ = −6.7, C₃₅ = 19.4, C₄₆ = −13.3.", "A polycrystal, by Hill's mean: bulk modulus 171 GPa, shear modulus 63.2 GPa, Young's modulus 169 GPa, Poisson's ratio 0.34."]}, "run_times": {"this_calculation": ["The learned potential PET-OMat, finite-difference Hessian to precondition DFT's relaxation, 9 runs (12 atoms): 9 to 12 s each on 4 vCPUs (AMD EPYC), summing to 1.7 min.", "VASP, AM05 relaxation in a fixed cell for the elastic constants, 9 runs (12 atoms, 128 k-points): from 2.5 min (2 steps) to 8.4 min (5 steps) on 16 vCPUs (AMD EPYC), summing to 52 min.", "Together these used 14 vCPU-hours."]}}